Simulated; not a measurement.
{"formula": "IrZnSn4", "space_group": "C2/m", "property": "plasma frequency and Fermi velocity", "method": {"name": "r²SCAN", "program": "The DFT code and BoltzTraP2 26.3.1", "known_error": "In our tests on 28 metals, its plasma frequencies missed the measured ones by 13% in the median and were mostly too high, most of all in the magnets Fe and FeSn, at 1.7 and 2.6 times the measured."}, "notes": ["BoltzTraP2 interpolated the bands from 4550 irreducible k-points. The sums over the Fermi surface are at 300 K, without spin–orbit coupling. The plasma frequency is Drude's, unscreened. All electrons are taken to have one mean free path λ, which isn't calculated. Correlations that make electrons heavier are left out.", "The remaining notes are on the crystal's structure and ground state.", "r²SCAN puts grey tin, the reference for Sn, about 0.1 eV per atom too far below white tin, the metal (against the real difference in Mehl et al., arXiv:2010.07168). So a metal's formation energy can be about 0.1 eV too high for each Sn atom, as our fit to measured intermetallics also finds, with a wide scatter. That changes its energy above the hull only where elemental Sn is a competing phase."], "values": {"plasma_frequency_eV": 4.07, "rms_fermi_velocity_1e5_m_per_s": 5.66, "resistivity_times_mean_free_path_1e-16_ohm_m2": 18.6, "lowest_plasma_frequency_eV": 2.63, "highest_plasma_frequency_eV": 5.76, "resistivity_times_mean_free_path_along_best_axis_1e-16_ohm_m2": 10.4, "resistivity_times_mean_free_path_along_worst_axis_1e-16_ohm_m2": 35.6}, "structure": {"cell": {"a": 9.598, "b": 9.554, "c": 7.092, "beta": 127.31}, "sites": [["Ir", "4g", 0, 0.2471, 0], ["Zn", "4f", 0.25, 0.25, 0.5], ["Sn", "4i", 0.0059, 0, 0.2243], ["Sn", "4i", 0.3017, 0, 0.7655], ["Sn", "8j", 0.1404, 0.3436, 0.772]], "relaxed_in": "r²SCAN", "starting_structure": "a calculated one from the Alexandria database"}, "ground_state": {"method": "r²SCAN", "program": "dft", "energy_above_hull_meV_per_atom": 144, "magnetic_order": "none"}, "notes_on_the_results": {"notes": ["The plasma frequency is 5.76 eV at 17° from [101], 3.11 along b and 2.63 at 4° from [10−1], with a root mean square of 4.07. On their own k-mesh, these sums have 0.43 states per eV and atom at the Fermi level.", "The resistivity times λ is 10.4 × 10⁻¹⁶ Ω m² at 17° from [101], 27.6 along b and 35.6 at 5° from [10−1], with a harmonic mean of 18.6."]}, "run_times": {"this_property": ["r²SCAN single point with band energies, 11 runs (12 atoms, 160 k-points): from 10 s (bands at 88 k-points) to 70 s (bands at 1,517 k-points) on 16 vCPUs (AMD EPYC), summing to 7.7 min.", "BoltzTraP2, band interpolation and Boltzmann transport, 4 runs (12 atoms): from 5 s (5 bands, 88 irreducible k-points) to 18 s (6 bands, 1,620 irreducible k-points) on 4 vCPUs (AMD EPYC), summing to 36 s.", "BoltzTraP2, band interpolation and Boltzmann transport (12 atoms, 6 bands, 4,550 irreducible k-points): 55 s on 32 vCPUs (AMD EPYC).", "Together these used 2.6 vCPU-hours."]}}